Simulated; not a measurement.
{"formula": "HfZr2Pd9", "space_group": "P4/mmm", "property": "optical response and colour of a metal", "method": {"name": "r²SCAN", "program": "dft", "known_error": "In our tests on 21 metals, its reflectance near 633 nm missed the measured one by 4 percentage points in the median, but by 19 to 28 in copper, TiN and AuAl₂, and in an earlier test by 38 in VN."}, "notes": ["The spectrum is that of independent particles, without local fields or spin–orbit coupling. The free electrons' damping isn't calculated, but taken as 0.1 eV. The transitions between bands are smeared by 0.1 eV, and their lifetimes, which would smooth peaks and dips, are left out.", "A reflectance is a flat surface's at normal incidence, and the colour is that of its mirror reflection in daylight. They and ε are means over polarisations. The film is free-standing and has that mean ε, and the sunlight is AM1.5G. The sphere is far smaller than the wavelength, and a value for a range is a mean over photon energy.", "The lowest plasmon is taken as the first energy at which ε₁ rises through zero with an ε₂ under 2, or under 5 if that zero is sharp. The strongest peak of energy loss can lie far higher. Over 8 eV ε₁ often grazes zero, so the plasmon can be many eV wide, and another zero could have counted. Its energy hasn't been tested against measurement."], "structure": {"cell": {"a": 3.992, "c": 11.985}, "sites": [["Hf", "1a", 0, 0, 0], ["Zr", "2g", 0, 0, 0.3332], ["Pd", "1c", 0.5, 0.5, 0], ["Pd", "2e", 0, 0.5, 0.5], ["Pd", "2h", 0.5, 0.5, 0.3327], ["Pd", "4i", 0, 0.5, 0.1655]], "relaxed_in": "r²SCAN", "starting_structure": "a calculated one from the Alexandria database"}, "values": {"unscreened_plasma_energy_of_free_electrons_eV": 2.35, "least_unscreened_plasma_energy_over_polarisations_eV": 2.03, "polarisation_of_plasmon_and_onset": "across c", "lowest_plasmon_eV": 9.54, "interband_onset_eV": null, "reflectance_percent": {"450 nm": 68, "550 nm": 62, "633 nm": 58, "650 nm": 57}, "permittivity_at_633_nm": {"ε1": 33, "ε2": 33}, "interband_ε2": {"0.5 eV": 4.9, "0.75 eV": 6.6, "1 eV": 12, "1.25 eV": 15, "1.5 eV": 19, "2 eV": 36, "3 eV": 21, "5 eV": 8.2}, "colour_CIELAB": {"L*": 83, "a*": -1, "b*": -5, "C*": 5}, "sunlight_absorbed_by_an_opaque_piece_percent": 44, "daylight_through_a_10_nm_film_percent": 8, "width_of_hyperbolic_range_eV": 0.0, "absorption_of_a_small_sphere_in_water_um2_per_um3": {"400 to 700 nm": 6.5, "700 to 1350 nm": 1.7}, "mean_interband_ε2_from_800_to_2500_nm": 12}, "ground_state": {"method": "r²SCAN", "program": "dft", "energy_above_hull_meV_per_atom": 24, "magnetic_order": "none"}, "notes_on_the_results": {"notes": ["The free electrons' plasma energy is 2.35 eV (2.5 across c and 2.0 along c). The plasmon is given for light polarised across c, where the crystal conducts best. That polarisation's ε₁ first rises through zero at 0.44 eV, but with an ε₂ of 11 that is too damped to count as a plasmon. The lowest zero that is sharp, or has little loss, is the plasmon at 9.54 eV.", "Up to 8 eV, the mean ε₂ of the transitions between bands has local peaks of 47 at 2.4 eV and 19 at 3.8 eV. For light polarised across c, the ε₂ of the transitions between bands is already over 1 at 0.3 eV, the lowest energy that is looked at, so no onset is given. A clear window, in which it stays under 1 just above the plasmon, is looked for only where the plasmon lies under 5 eV.", "Between 0.5 and 5 eV, a small sphere of it in water absorbs with its most prominent peak at 3.28 eV, where its cross-section for each volume is 24 μm² per μm³ and ε is −3.0 + 14i for the polarisation that absorbs most. By 5 eV that cross-section has risen further, to 59. The sphere's plasmon needs ε₁ near −3.5 and a small ε₂."]}, "run_times": {"this_property": ["r²SCAN single point with independent-particle optics (12 atoms, 324 k-points, 162-point k-mesh for the optics, 226 bands, k·p interpolation between the k-points): 7.2 min on 4 vCPUs (Intel Xeon)."]}}